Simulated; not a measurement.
{"material": "amorphous Zr₆₇Hf₃₃ oxide", "family": "amorphous high-κ oxides", "design": {"base": "Zr", "second": "Hf", "second_percent": 33, "third": null, "third_percent": 0, "fourth": null, "fourth_percent": 0, "nitrogen": 0}, "nominal_atomic_percent": {"Hf": 11.0, "O": 66.67, "Zr": 22.33}, "method": "One cell of this glass, which learned potentials quenched from the melt and DFT then relaxed. One cell's values scatter about the glass's. Springs kept the hot anions from pairing. So fast a quench leaves more disorder than a real glass has, and the composition may really crystallise or unmix. VASP then calculated the cells in r²SCAN+rVV10 at one k-point, without spin. A cell counts as relaxed if no force is over 0.15 eV/Å. A learned potential proposes how the ions follow a strain or a field, and directions in which it slides are pinned. That can leave one cell's modulus a fifth too high. The moduli are Voigt's averages, an upper bound. Neighbours are counted within 1.32 times the cation's usual distance to its three nearest anions, and their means are over the cations. The mean bond length averages each kind of bond's median. The formation energy is from the elements' crystals and molecules, whose runs had their own cutoff and k-meshes, with no correction. The electrons' responses are plain r²SCAN's. The spectrum is of independent electrons on a finer mesh, with the empty bands raised by HSE06's shift. Tauc's line is fitted where α is 30,000 to 200,000 per cm, and no gap is given where it ends well below the cells' lowest transitions. The index is at 633 nm, from ε∞ in a finite field, with that spectrum's dispersion.", "check_against_measurements": {"summary": "Against measurements on dense films and bulk glasses of oxides and oxynitrides, this method's mean error, and its root-mean-square error in a change, were: density 1% low and 5% (45 cases); Young's modulus 18% low and 21% (29 cases); index 1% high and 3% (34 cases); dielectric constant κ 3% low and 37% (76 cases); Tauc gap 13% low and 23% (31 cases, and 1 with no value). Over amorphous materials of all sorts, they were 1% high and 2% for 50 bond lengths, and 1% high and 13% for 53 coordination numbers. No formation energy or thermal conductivity was compared.", "properties": {"density": {"bar": "met", "least_change_taken_as_resolved": "12%"}, "Young's modulus": {"bar": "missed, with an error in a change of 21% (23% among films), against a bar of 11% and 64% for predicting no change", "least_change_taken_as_resolved": "26%"}, "refractive index": {"bar": "missed, with an error in a change of 4.1% among films, against a bar of 3.5% and 19% for predicting no change", "least_change_taken_as_resolved": "7%"}, "dielectric constant κ": {"bar": "missed, with an error in a change of 37% (45% among films), against a bar of 15% and 90% for predicting no change", "least_change_taken_as_resolved": "57%"}, "Tauc gap": {"bar": "missed, with an error in a change of 23%, against a bar of 9% and 39% for predicting no change", "least_change_taken_as_resolved": "26%"}, "mean bond length": {"bar": "missed, with an error in a change of 2.7% among films, against a bar of 2% and 22% for predicting no change", "least_change_taken_as_resolved": "4%"}, "mean coordination number": {"bar": "missed, with an error in a change of 13% (15% among films), against a bar of 10% and 69% for predicting no change", "least_change_taken_as_resolved": "17%"}}}, "known_limit": "In the comparison with measurements, five of nine films with much La or Zr had a calculated κ of 1.6 to 1.8 times the measured one, though two of LaLuO₃ had a third too little. So a rise in κ that comes from adding either may not be real.", "atoms_in_the_cell": {"Hf": 11, "O": 68, "Zr": 23}, "density_g_per_cm3": 6.741, "youngs_modulus_gpa": 155.408, "mean_coordination": 6.412, "mean_bond_length_angstrom": 2.119, "formation_energy_ev_per_atom": -3.684, "static_dielectric_constant": 24.302, "refractive_index": 2.159, "tauc_gap_ev": 5.301, "bulk_modulus_gpa": 142.46, "shear_modulus_gpa": 58.948, "electronic_dielectric_constant": 4.51, "hse06_gap_between_levels_at_gamma_ev": 5.3, "failures": [], "structure_from_the_learned_potential": {"cubic_cell_side_angstrom": 10.845, "positions_angstrom": {"Hf": [[10.809, 4.96, 8.036], [1.501, 9.418, 2.652], [9.721, 10.455, 0.61], [6.612, 8.275, 0.661], [3.718, 7.73, 4.427], [3.266, 3.214, 0.274], [0.704, 5.787, 4.193], [8.789, 4.358, 5.47], [0.451, 4.685, 0.743], [8.404, 2.579, 2.734], [4.091, 1.035, 8.189]], "O": [[3.619, 8.069, 6.507], [10.809, 1.386, 6.682], [5.242, 2.461, 7.285], [9.694, 6.059, 0.531], [9.507, 5.654, 3.855], [8.657, 1.175, 1.249], [8.902, 8.739, 8.047], [8.313, 2.497, 9.891], [5.314, 8.806, 4.14], [6.077, 10.207, 1.529], [1.096, 9.397, 7.517], [8.219, 6.23, 6.215], [7.679, 4.197, 1.389], [4.626, 4.617, 1.035], [0.292, 0.189, 2.059], [10.223, 3.383, 2.001], [2.13, 9.258, 0.655], [0.015, 8.025, 2.932], [10.331, 4.001, 9.847], [8.523, 0.93, 7.815], [7.558, 10.193, 6.107], [1.434, 1.298, 4.475], [10.672, 8.845, 10.563], [6.506, 8.097, 7.524], [9.119, 3.595, 7.476], [1.394, 5.655, 2.259], [4.506, 6.153, 3.211], [0.022, 4.67, 5.983], [2.298, 6.411, 5.2], [8.881, 5.779, 8.697], [2.158, 9.341, 4.617], [2.35, 5.114, 10.837], [0.962, 3.157, 8.006], [5.437, 1.014, 4.535], [3.096, 10.797, 9.643], [8.588, 8.778, 1.284], [1.265, 3.801, 4.049], [5.588, 9.334, 9.879], [2.597, 1.043, 6.882], [8.009, 10.301, 10.198], [8.172, 8.428, 4.159], [1.318, 2.8, 0.538], [7.352, 7.138, 10.021], [4.598, 1.338, 0.511], [0.239, 6.915, 8.62], [7.252, 4.047, 4.028], [2.684, 8.063, 9.006], [9.589, 2.67, 4.486], [2.137, 5.45, 7.734], [10.141, 10.069, 5.434], [4.571, 7.848, 0.791], [6.187, 1.082, 9.156], [3.386, 10.634, 2.421], [8.125, 0.727, 3.802], [6.458, 2.121, 2.037], [4.838, 6.271, 8.49], [7.462, 2.561, 6.008], [3.66, 3.004, 9.164], [3.381, 3.613, 6.036], [6.707, 4.366, 9.095], [2.945, 2.497, 2.24], [6.985, 6.76, 2.039], [5.798, 4.854, 6.537], [10.838, 0.467, 9.854], [5.084, 10.277, 7.529], [2.716, 7.815, 2.701], [10.843, 7.343, 5.837], [4.796, 3.46, 3.555]], "Zr": [[7.144, 10.052, 8.274], [8.986, 7.29, 2.672], [9.408, 7.537, 9.69], [1.732, 7.366, 7.062], [3.354, 6.333, 1.457], [6.903, 6.138, 7.854], [6.016, 4.88, 2.515], [1.424, 9.578, 9.537], [4.609, 1.493, 2.721], [6.793, 0.973, 0.308], [7.168, 2.608, 8.088], [10.229, 2.013, 8.7], [9.017, 0.974, 5.693], [1.258, 10.605, 5.905], [8.323, 4.524, 10.386], [5.553, 3.131, 5.33], [0.998, 2.224, 2.669], [9.103, 8.282, 6.011], [4.562, 8.318, 8.284], [3.967, 4.523, 7.781], [4.011, 10.018, 0.576], [1.493, 2.891, 5.908], [6.705, 10.133, 4.301]]}}, "structure_relaxed_by_dft": {"cubic_cell_side_angstrom": 10.825, "positions_angstrom": {"Hf": [[10.782, 4.96, 8.021], [1.503, 9.388, 2.66], [9.707, 10.447, 0.613], [6.596, 8.272, 0.672], [3.711, 7.704, 4.424], [3.256, 3.195, 0.278], [0.696, 5.805, 4.191], [8.769, 4.356, 5.456], [0.448, 4.676, 0.745], [8.386, 2.585, 2.726], [4.085, 1.037, 8.181]], "O": [[3.628, 8.054, 6.498], [10.787, 1.386, 6.674], [5.22, 2.468, 7.275], [9.667, 6.058, 0.555], [9.481, 5.615, 3.836], [8.646, 1.186, 1.24], [8.899, 8.731, 8.03], [8.288, 2.494, 9.88], [5.293, 8.801, 4.135], [6.079, 10.192, 1.567], [1.103, 9.377, 7.504], [8.22, 6.227, 6.206], [7.664, 4.204, 1.396], [4.613, 4.602, 1.021], [0.287, 0.171, 2.064], [10.197, 3.38, 1.987], [2.124, 9.231, 0.659], [0.034, 7.95, 2.948], [10.307, 4.003, 9.831], [8.501, 0.927, 7.802], [7.549, 10.158, 6.072], [1.435, 1.297, 4.47], [10.656, 8.828, 10.559], [6.499, 8.092, 7.529], [9.097, 3.596, 7.463], [1.406, 5.644, 2.254], [4.501, 6.144, 3.211], [0.013, 4.675, 5.967], [2.308, 6.38, 5.195], [8.861, 5.773, 8.688], [2.151, 9.308, 4.618], [2.34, 5.096, 10.803], [0.955, 3.159, 7.993], [5.444, 1.012, 4.522], [3.089, 10.773, 9.625], [8.584, 8.757, 1.271], [1.251, 3.801, 4.032], [5.58, 9.343, 9.883], [2.597, 1.059, 6.87], [7.994, 10.287, 10.185], [8.169, 8.4, 4.132], [1.303, 2.794, 0.529], [7.332, 7.126, 10.007], [4.586, 1.335, 0.512], [0.234, 6.91, 8.615], [7.226, 4.029, 4.024], [2.68, 8.034, 8.998], [9.574, 2.671, 4.474], [2.13, 5.433, 7.722], [10.13, 10.054, 5.41], [4.564, 7.844, 0.795], [6.161, 1.095, 9.132], [3.368, 10.607, 2.424], [8.121, 0.735, 3.778], [6.445, 2.131, 2.021], [4.83, 6.265, 8.466], [7.452, 2.545, 5.997], [3.645, 2.98, 9.15], [3.384, 3.618, 6.015], [6.676, 4.362, 9.089], [2.933, 2.479, 2.232], [6.966, 6.751, 2.029], [5.813, 4.838, 6.529], [10.812, 0.462, 9.84], [5.081, 10.26, 7.512], [2.722, 7.801, 2.693], [0.01, 7.325, 5.822], [4.772, 3.446, 3.538]], "Zr": [[7.136, 10.048, 8.248], [8.979, 7.232, 2.625], [9.384, 7.536, 9.679], [1.742, 7.347, 7.054], [3.33, 6.318, 1.442], [6.89, 6.136, 7.84], [5.986, 4.866, 2.514], [1.415, 9.557, 9.523], [4.606, 1.48, 2.721], [6.786, 0.979, 0.294], [7.149, 2.615, 8.069], [10.21, 2.012, 8.688], [8.994, 0.977, 5.676], [1.261, 10.594, 5.902], [8.294, 4.524, 10.373], [5.538, 3.108, 5.312], [0.993, 2.214, 2.669], [9.088, 8.274, 5.988], [4.552, 8.32, 8.277], [3.972, 4.508, 7.777], [3.999, 9.994, 0.578], [1.493, 2.899, 5.894], [6.726, 10.081, 4.236]]}}, "run_times": ["melt and quench on the learned potential PET-MAD-S 1.6 (with VASP's single points, to correct its pressure), 6 runs (99 to 102 atoms): 7,185 to 13,682 s each on 4 vCPUs (AMD EPYC).", "r²SCAN+rVV10 relaxation in VASP, 6 runs (99 to 102 atoms): 264 to 718 s each on 16 vCPUs (AMD EPYC, Intel Xeon).", "r²SCAN response to a field in VASP, 4 runs (99 to 102 atoms): 915 to 2,194 s each on 16 vCPUs (AMD EPYC, Intel Xeon).", "r²SCAN+rVV10 force constants in VASP, 4 runs (99 to 102 atoms): 515 to 767 s each on 16 vCPUs (AMD EPYC, Intel Xeon).", "r²SCAN+rVV10 elastic constants in VASP, 6 runs (99 to 102 atoms): 757 to 1,165 s each on 16 vCPUs (AMD EPYC, Intel Xeon).", "HSE06 levels in VASP, 4 runs (99 to 102 atoms): 232 to 417 s each on 16 vCPUs (AMD EPYC, Intel Xeon).", "r²SCAN optical spectrum in VASP, 4 runs (99 to 102 atoms): 616 to 1,176 s each on 16 vCPUs (AMD EPYC, Intel Xeon)."]}